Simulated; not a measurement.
{"formula": "V3Co2Ga2", "space_group": "R-3m", "property": "electric field gradients and quadrupole couplings", "method": {"name": "r²SCAN", "program": "dft", "known_error": "In our tests on 74 crystals, none a known magnet or with a U, 83 quadrupole couplings lay typically 10% from the measured ones, but small ones can be far off, and in four salts with nearly degenerate d orbitals Fe's Mössbauer splittings were mostly 1.6 to 3 times too large."}, "notes": ["The gradients are for atoms at rest. Vzz is the tensor's principal value of largest size. A coupling is the size of eQVzz/h, for the isotope's tabulated quadrupole moment Q (Stone, IAEA, INDC(NDS)-0833, 2021). A site's number counts its element's sites in the structure's order.", "The gradients are those of the magnetic state, whose order, uneven filling of the orbitals or slight distortion can give a site a gradient or an asymmetry that the structure's symmetry forbids. Where it makes a site's atoms differ, the largest is given. An NQR line leaves out the hyperfine field of that order, which would split it.", "The remaining notes are on the crystal's structure and ground state.", "r²SCAN puts the magnetic metals Cr, Fe and Co too low in energy beside many of their compounds, so one that has been made can seem unstable, most of all where that element is among its competing phases.", "r²SCAN can give a metal moments that are too large, or that the real one lacks, and can choose the wrong order."], "caution": "Some of these results are doubtful; see the notes after them.", "values": {"sites": {"V1": {"Vzz_1e21_V_per_m2": -1.2, "asymmetry": 0.0, "isotope": "51V", "quadrupole_coupling_size_MHz": 1.5, "highest_NQR_line_MHz": 0.322}, "V2": {"Vzz_1e21_V_per_m2": 0.16, "asymmetry": 0.0, "isotope": "51V", "quadrupole_coupling_size_MHz": 0.204, "highest_NQR_line_MHz": 0.044}, "Co": {"Vzz_1e21_V_per_m2": 0.12, "asymmetry": 0.0, "isotope": "59Co", "quadrupole_coupling_size_MHz": 1.25, "highest_NQR_line_MHz": 0.268}, "Ga": {"Vzz_1e21_V_per_m2": 3.39, "asymmetry": 0.0, "Vzz_axis": "along c (towards a neighbouring Co)", "isotope": "69Ga", "quadrupole_coupling_size_MHz": 14.0, "highest_NQR_line_MHz": 7.0}}}, "structure": {"cell": {"a": 4.136, "c": 17.858}, "sites": [["V", "3a", 0, 0, 0], ["V", "6c", 0, 0, 0.1505], ["Co", "6c", 0, 0, 0.2847], ["Ga", "6c", 0, 0, 0.4222]], "relaxed_in": "r²SCAN", "starting_structure": "a calculated one from the Alexandria database"}, "ground_state": {"method": "r²SCAN", "program": "dft", "energy_above_hull_meV_per_atom": 96, "magnetic_order": "antiferromagnetic"}, "notes_on_the_results": {"notes": ["By Löwdin's projections, Ga's p orbital along the axis of Vzz holds 0.87 electrons, and the two across it 0.98 each on average. These counts move charge from anions to cations, so they compare only between sites with like neighbours, and to about 0.03 electron. In our tests an imbalance of under 0.2 electron followed the gradient poorly.", "At V1, V2 and Co, a coarser mesh of k-points may change the gradient by up to a quarter, or by 0.04 × 10²¹ V/m² where it is small."]}, "run_times": {"this_property": ["r²SCAN single point with electric field gradients, 2 runs (14 atoms, spin-polarised): 38 s (1,250 k-points) and 48 s (675 k-points) on 16 vCPUs.", "r²SCAN single point (14 atoms, 675 k-points, spin-polarised): 44 s on 16 vCPUs (Intel Xeon).", "Together these used 35 vCPU-minutes."]}}